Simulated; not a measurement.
{"formula": "KIO3", "space_group": "R3m", "property": "the electronic and static permittivities, Born charges and optical vibrations at Γ", "method": {"name": "the dielectric response, starting from the crystal as relaxed in r²SCAN0", "program": "our DFT code", "run_in": "r²SCAN0", "as_run": ["Our DFT code calculated the response to a field and the vibrations at Γ by perturbation theory in r²SCAN0, for the relaxed crystal."], "by_quantity": ["birefringence: r²SCAN0, of the electrons alone, at long wavelengths; in size", "refractive index: r²SCAN0, of the electrons alone, at long wavelengths"], "in_general": "Perturbation theory gives the electronic permittivity and, except in most magnets, the Born charges. Where it can't take the ground state's functional, another stands in. Harmonic vibrations give the ions' part. Against measurements, r²SCAN's electronic permittivity was typically 5% off (HSE06's 2%), at worst 31% high or 66% low, and the top frequency 3%. Across 120 crystals, r²SCAN's static permittivity was typically 4% off below 20, and 21% above. Our DFT code gives the electrons' response and force constants. A repeat uses VASP. Our own scripts take slopes where runs give only forces or Berry phases, impose symmetry and sum rules, find the modes, and apply Gonze and Lee's formulas.", "caveats": ["At room temperature the crystal is triclinic, so a measurement may be of that form and not of this one."]}, "notes": ["Our DFT code calculated the response to a field and the vibrations at Γ by perturbation theory in r²SCAN0, for the relaxed crystal."], "values": {"electronic_permittivity": 3.04, "static_permittivity": 9.4, "refractive_index": 1.743, "birefringence": 0.127, "lowest_optical_vibration_at_Γ_in_cm⁻¹": 81, "highest_vibration_at_Γ_without_the_longitudinal_shift_in_cm⁻¹": 805, "highest_vibration_at_Γ_with_the_longitudinal_shift_in_cm⁻¹": 862}, "structure": {"cell": {"a": 6.257, "c": 7.808}, "sites": [["K", "3a", 0, 0, 0], ["I", "3a", 0, 0, 0.5046], ["O", "9b", 0.1458, 0.8542, 0.3955]], "relaxed_in": "r²SCAN0", "starting_structure": "a calculated one from the Materials Project"}, "notes_on_the_results": {"notes": ["Electronic permittivity ε∞, with the ions held: 3.19 in the plane of a and b and 2.75 along c, with a mean of 3.04. Well below the gap and above the vibrations, the mean gives a refractive index of 1.743, and the birefringence is 0.127, with the lower index for a field along c.", "Born charges in e, as means over directions: K +1.22, I +3.70 (principal values +2.94, +4.07 and +4.07), O −1.64 (principal values −2.99, −0.98 and −0.96). For a shift and a field along c they are +1.20, +2.94 and −1.38.", "Static permittivity, with the ions free and the cell held: 10.3 in the plane of a and b and 7.54 along c, with a mean of 9.36. Of the 6.32 that the ions add to the mean, 3.85 comes from the vibration at 81 cm⁻¹ (kinetic energy 79% K and 13% O), 1.24 from that at 88 cm⁻¹ (82% K and 12% I) and 0.56 from that at 764 cm⁻¹ (87% O and 13% I). The polar vibrations' mean frequency, weighted by what each adds and taken over inverse squares, is 91 cm⁻¹.", "Optical vibrations at Γ, without the longitudinal shift, in cm⁻¹: 81* (×2), 88*, 114, 169* (×2), 309* (×2), 358*, 764* (×2), 805*. Those marked * are infrared-active. The lowest one's kinetic energy is 79% K and 13% O, and the highest one's 92% O. With the field that a long polar wave brings, the highest frequency in any direction is 862 cm⁻¹, and that vibration's kinetic energy is 86% O and 13% I."]}, "run_times": {"this_calculation": ["Our DFT code, r²SCAN0 DFPT Γ-point phonons with their ground state (5 atoms, 108 k-points): 3.2 min on 16 vCPUs (Intel Xeon).", "Our DFT code, r²SCAN0 single point (5 atoms, 32 k-points): 5 s on 16 vCPUs (AMD EPYC).", "Our DFT code, r²SCAN0 DFPT permittivity and Born charges with their ground state, 2 runs (5 atoms): 29 s (32 k-points) and 2.0 min (108 k-points) on 16 vCPUs (Intel Xeon).", "Together these used 92 vCPU-minutes."]}}